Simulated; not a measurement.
{"formula": "C6H14Cl2N8Sn", "space_group": "P2_1/c", "property": "orbital make-up of the electronic states", "method": {"name": "r²SCAN+rVV10, with Löwdin's projections of the states", "program": "our DFT code", "known_error": "In our tests on 61 crystals, our DFT code and VASP agreed within 0.05 eV on a centre and 1 point on a share nine times in ten, but another choice of orbitals often changes a share by 10 to 60% of itself, and typically moves a centre by 0.1 eV, or by 0.3 for an early metal's d and 0.7 for a metal's p."}, "notes": ["Our DFT code projects the states on free atoms' orbitals, made orthogonal by Löwdin's method, and our own script averages over energy, so counts and shares are approximate.", "A shell's centre is the mean energy of the middle 80% of its filled states, over all its element's atoms, and its marks are the means around their 10% and 90% points. Its count includes its share of the bonds, so a formally empty shell has one too.", "Energies are from the valence-band top, and states are counted down to −12 eV, or −17 for Sn 5s. A shell may have gaps between its marks, so its centre is a mean and needn't be a level. Weight in a distant band can pull a mark far out, and the centre too.", "The shares of the highest filled and the lowest empty state are means over any states that are degenerate with them. Those within 0.3 eV can differ, since a flatter band nearby can outweigh that state.", "The rest of the states lies in shells that aren't named, such as most elements' outer s, or in no orbital, as between the atoms.", "These states are calculated without spin–orbit coupling, which would split Sn 5p.", "The remaining notes are on the crystal's structure and ground state.", "In a crystal of molecules, the gap in r²SCAN+rVV10 was typically 35 to 45% narrower than by G₀W₀ in our tests."], "caution": "Some of these results are doubtful; see the notes after them.", "structure": {"cell": {"a": 8.705, "b": 7.474, "c": 10.888, "beta": 112.2}, "sites": [["Sn", "2a", 0, 0, 0], ["C", "4e", 0.0222, 0.219, 0.4852], ["C", "4e", 0.2399, 0.0146, 0.8273], ["C", "4e", 0.4296, 0.6854, 0.4145], ["N", "4e", 0.2274, 0.5435, 0.437], ["N", "4e", 0.3484, 0.6697, 0.4933], ["N", "4e", 0.3656, 0.5718, 0.3096], ["N", "4e", 0.415, 0.5425, 0.2032], ["H", "4e", -0.0139, 0.1813, 0.3815], ["H", "4e", 0.058, 0.6543, 0.9717], ["H", "4e", 0.151, 0.1811, 0.54], ["H", "4e", 0.1657, 0.1171, 0.7618], ["H", "4e", 0.3808, 0.6514, 0.1412], ["H", "4e", 0.4583, 0.0341, 0.2598], ["H", "4e", 0.468, 0.2253, 0.5731], ["Cl", "4e", 0.1904, 0.0165, 0.249]], "relaxed_in": "r²SCAN+rVV10", "starting_structure": "a measured one from the Crystallography Open Database"}, "values": {"filled_shells": {"Sn 5s": {"electrons_per_atom": 1.1, "centre_eV": -6.42, "lower_mark_eV": -12.5, "upper_mark_eV": -2.0}, "Sn 5p": {"electrons_per_atom": 1.4, "centre_eV": -3.52, "lower_mark_eV": -10.6, "upper_mark_eV": -1.2}, "C 2p": {"electrons_per_atom": 2.9, "centre_eV": -4.46, "lower_mark_eV": -9.5, "upper_mark_eV": -1.0}, "N 2p": {"electrons_per_atom": 3.5, "centre_eV": -4.75, "lower_mark_eV": -10.0, "upper_mark_eV": -0.9}, "H 1s": {"electrons_per_atom": 0.7, "centre_eV": -6.41, "lower_mark_eV": -11.4, "upper_mark_eV": -3.1}, "Cl 3p": {"electrons_per_atom": 5.6, "centre_eV": -1.11, "lower_mark_eV": -2.5, "upper_mark_eV": -0.4}}, "shares_within_0.3_eV_of_the_valence_band_top_percent": {"Cl 3p": 42, "C 2p": 28, "N 2p": 16, "Sn 5s": 4, "H 1s": 2, "the rest": 7}, "shares_within_0.3_eV_of_the_conduction_band_bottom_percent": {"C 2p": 44, "N 2p": 42, "H 1s": 2, "Sn 5s": 2, "Sn 5p": 2, "Cl 3p": 1, "the rest": 8}, "shares_of_the_highest_filled_state_percent": {"Cl 3p": 43, "C 2p": 28, "N 2p": 15, "Sn 5s": 5, "H 1s": 2, "the rest": 7}, "shares_of_the_lowest_empty_state_percent": {"C 2p": 45, "N 2p": 36, "Sn 5s": 6, "Cl 3p": 1, "H 1s": 1, "the rest": 10}}, "ground_state": {"method": "r²SCAN+rVV10", "program": "our DFT code", "energy_above_hull_meV_per_atom": 267, "magnetic_order": "none"}, "notes_on_the_results": {"notes": ["What a shell has below the lowest energy that is counted, as in the 2s bands of N, O and F, is left out, so its count can be short. That limit may run through a band here, so the marks and centres of Sn 5p, N 2p and H 1s may depend on it.", "The remaining notes are on the crystal's structure and ground state.", "Its volume ends 6% smaller than in the measured structure from which it began. The calculation leaves out thermal and zero-point expansion."]}, "run_times": {"this_property": ["Our DFT code, r²SCAN+rVV10 single point with density of states (62 atoms, 36 k-points, 336-point k-mesh for the density of states): 3.1 min on 16 vCPUs (Intel Xeon)."]}}